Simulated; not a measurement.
{"property": "core-level binding energies and their shifts (XPS)", "surface": "bare RuAl(110)", "species": "CCTBA (dicobalt hexacarbonyl tert-butylacetylene), after a reaction on the surface. It is split into C10H9Co2O4 (bonded to the surface's Al and Ru), 2 × CO (bonded to the surface's Ru) and H (bonded to the surface's Ru). Within the adsorbate 1 C–H and 2 Co–C bonds opened.", "structure_from": "r²SCAN+rVV10 in our DFT code relaxed it, after a search with a learned potential. That search was for the whole adsorbate and met this product on the way, so other products may lie lower, and the barrier to it wasn't calculated. In that functional it lies at -8.09 eV from the clean slab and the free adsorbate.", "series": ["Core levels of the products of the adsorption of CCTBA on bare silicides and aluminides, changing the compound"], "slab": "The slab was cut from the bulk crystal, with 4 atomic layers. The lowest 2 are held at the bulk's places. Here its cell has 32 Ru, 32 Al, 12 C, 2 Co, 6 O and 10 H in all, on 1.00 nm², which makes 1.00 of the added species per nm².", "definition": "A binding energy is the energy that takes one electron out of that atom's core shell, with the other electrons relaxed and the nuclei held, as in the main line of an X-ray photoelectron spectrum (XPS). It counts from the Fermi level. For a shift from a gas, the clean face's work function is added. A shift is this line less the other, so that a positive one is a higher binding energy. Its initial-state part is the change in the depth of the shell's Kohn–Sham level without a hole, and its final-state part is the rest, which is negative where the hole is better screened. Satellites, multiplets and vibrations are left out.", "method": "Plane-wave PAW DFT in VASP 6.6.1, in r²SCAN, RPBE and PBEsol, all on that one structure, with a cutoff of 450 eV, real-space projectors, Gaussian smearing of 0.15 eV, a Γ-centred 3×3 mesh, and the Coulomb kernel cut off across the vacuum. The PAW files are Ru, Al_GW, C, Co, O and H. Each energy is the difference of two self-consistent total energies, with and without the hole (ΔSCF). The hole is spherical and has no spin, and the rest of the core is frozen. The runs have no spin. The electron goes to the Fermi level. Our own classical correction, for a charge and its mirror image with the calculated dipole, takes out the repulsion of the hole's periodic images. Charges are Bader's, from critic2, and count the hole's own. They're only a rough guide to a shift, since a hole makes its atom's basin swell, and the border between two atoms of one element moves easily. So a species' gain of Bader electrons overstates what the hole draws from the slab, most of all where its atom is bonded to the surface. A bond here is a distance within about 0.4 Å of the sum of two covalent radii.", "scale": "The calculation gives only differences, so each functional is made to match one measured line of each element, which no shift depends on: Co 2p3/2 at 778.06 eV from the Fermi level in CoTe₂ (as given by Shelke et al., 2025); O 1s at 539.9 eV in H2O gas (as given by Ozaki et al., 2016); C 1s at 290.84 eV in CH4 gas (as given by Wang and Chong, 2025); Ru 3d5/2 at 280 eV from the Fermi level in ruthenium (as given by the X-Ray Data Booklet); Al 2p3/2 at 72.7 eV from the Fermi level in aluminium (as given by Preobrajenski et al., 2021).", "known_errors": "Our lab check was on faces of metals, clean and with atoms or small molecules. r²SCAN missed 19 measured shifts of the substrate's own top atoms by 0.07 eV on average, or 20% of their mean size (RPBE by 0.06 eV and PBEsol by 0.06 eV), and by 0.1 at most, and had the right sign in 15 of the 15 of 0.2 eV or more. It missed 34 binding energies by 0.20 eV on average, or 0.05% (RPBE by 0.26 eV and PBEsol by 0.27 eV), and by 0.7 at most. In a change of those from one species or surface to another it missed by 0.29 eV, or 23% of the changes' mean size. That met our own marks. It had no case like this one, with such a species on this sort of substrate, so these values' errors may be larger. A transition metal's own line in a compound is less sure: r²SCAN missed 6 measured shifts of Ti, Cr, Fe and Co between gases by 0.45 eV on average, or 18% (HSE06 by 0.30 eV). The scale of Co, Ru and Al is set in a metallic crystal, and carries over to other materials less well. On such scales r²SCAN's binding energies of gases were off from measurements by -0.1 to +0.1 eV for Sn, -1.2 to -0.3 eV for Ti, -1.1 to -0.3 eV for Cr, +0.3 to +0.4 eV for Fe and +0.2 to +0.9 eV for Co (at most 0.3%), and no other element was tested. A distance between such a line and another element's has that error too, and shifts between like compounds should be surer. On the molecules by which we chose the PAW files, r²SCAN's shifts differed on average from those of all-electron PySCF, whose whole core relaxes, by 0.04 eV for Co (5%; 2 molecules; 0.17 eV in the final-state part alone), 0.03 eV for O (2%; 8 molecules; 0.05 eV in the final-state part alone), 0.05 eV for C (1%; 10 molecules; 0.03 eV in the final-state part alone), 0.34 eV for Ru (5%; 3 molecules; 0.07 eV in the final-state part alone) and 0.15 eV for Al (6%; 6 molecules; 0.09 eV in the final-state part alone). In tests on Al, Cu or Ru, a line moved by 0.02 eV on average and 0.07 at most with the holes twice as far apart, at the same coverage (6 holes, in PBEsol); by 0.01 eV on average and 0.02 at most with a finer k-mesh (6 holes, in PBEsol); by 0.04 eV on average and 0.14 at most with a cutoff of 600 eV and exact projectors (6 holes, in r²SCAN). At the top of a tall species the holes' distance moved one by 0.11 eV. No thicker slab of a metal was tested. No shift of a surface species from a free molecule was checked against measurements, and such a one also has the error of the face's vacuum level. The lines are for this coverage, and include the field of the species in the other cells. In three PBEsol tests outside metals, a quarter of the coverage moved a line by 0.14 to 0.37 eV, or 14 to 27% of the species' change to the vacuum level. A line also depends on its structure: bonds 0.02 Å shorter moved one molecule's Hf 4f by 0.22 eV.", "not_calculated": "The lines of 8 further sorts of atom in or beside the species.", "substrate": {"about": "Its own lines are of a hole in a supercell of 128 atoms of the bulk crystal, at the slab's calculated lattice. The scales' crystals have lattices of their own, so even a pure metal's line can differ a little from the one that sets its scale.", "binding_energy_eV": {"Ru 3d5/2": {"r²SCAN": 278.67, "RPBE": 278.71, "PBEsol": 278.68}, "Al 2p3/2": {"r²SCAN": 71.62, "RPBE": 71.71, "PBEsol": 71.67}}, "clean_face's_work_function_eV": {"r²SCAN": 4.75, "RPBE": 4.58, "PBEsol": 4.8}, "work_function_with_the_species_in_r²SCAN_eV": 5.19}, "lines": [{"line": "Co 2p3/2", "atom": "Co1", "which_is": "Co in C10H9Co2O4, bonded to 4 C and Co, and to 2 Al and 2 Ru of the surface", "atoms_like_it_with_itself": 1, "bond_lengths_ang": {"C": [1.75, 1.87, 1.99, 2.08], "Co": [2.6], "surface Al": [2.53, 2.58], "surface Ru": [2.59, 3.07]}, "height_over_the_clean_face's_outermost_heavy_atom_ang": 2.0, "binding_energy_eV": {"r²SCAN": 778.99, "RPBE": 779.03, "PBEsol": 779.04}, "shifts": [{"from": "free CCTBA's Co bonded to 5 C and Co", "eV": {"r²SCAN": -3.14, "RPBE": -3.13, "PBEsol": -3.02}, "initial-state_part_in_r²SCAN_eV": -1.01, "final-state_part_in_r²SCAN_eV": -2.13}], "in_r²SCAN": {"bader_charge_without_and_with_the_hole_e": [0.2, 0.15], "species'_gain_of_bader_electrons_with_the_hole": 0.88, "correction_for_the_hole's_images_already_included_eV": -0.01}}, {"line": "O 1s", "atom": "O2", "which_is": "O in C10H9Co2O4, bonded to C, and to Ru of the surface", "atoms_like_it_with_itself": 1, "bond_lengths_ang": {"C": [1.23], "surface Ru": [2.21]}, "height_over_the_clean_face's_outermost_heavy_atom_ang": 2.2, "binding_energy_eV": {"r²SCAN": 530.91, "RPBE": 530.93, "PBEsol": 531.1}, "shifts": [{"from": "free CCTBA's O bonded to C", "eV": {"r²SCAN": -3.86, "RPBE": -3.8, "PBEsol": -3.65}, "initial-state_part_in_r²SCAN_eV": -0.89, "final-state_part_in_r²SCAN_eV": -2.97}], "in_r²SCAN": {"bader_charge_without_and_with_the_hole_e": [-1.12, -0.76], "species'_gain_of_bader_electrons_with_the_hole": 0.91, "correction_for_the_hole's_images_already_included_eV": 0.0}}, {"line": "C 1s", "atom": "C3", "which_is": "C in C10H9Co2O4, bonded to C and 2 Co, and to 2 Ru of the surface", "atoms_like_it_with_itself": 1, "bond_lengths_ang": {"C": [1.36], "Co": [2.07, 2.08], "surface Ru": [2.0, 2.09]}, "height_over_the_clean_face's_outermost_heavy_atom_ang": 1.5, "binding_energy_eV": {"r²SCAN": 284.06, "RPBE": 284.13, "PBEsol": 284.32}, "shifts": [{"from": "free CCTBA's C bonded to H, C and 2 Co", "eV": {"r²SCAN": -1.38, "RPBE": -1.38, "PBEsol": -1.26}, "initial-state_part_in_r²SCAN_eV": 0.77, "final-state_part_in_r²SCAN_eV": -2.15}], "in_r²SCAN": {"bader_charge_without_and_with_the_hole_e": [-0.69, -1.28], "species'_gain_of_bader_electrons_with_the_hole": 1.05, "correction_for_the_hole's_images_already_included_eV": 0.0}}, {"line": "Co 2p3/2", "atom": "Co4", "which_is": "Co in C10H9Co2O4, bonded to 4 C and Co, and to 2 Al and Ru of the surface", "atoms_like_it_with_itself": 1, "bond_lengths_ang": {"C": [1.75, 1.75, 2.0, 2.07], "Co": [2.6], "surface Al": [2.46, 2.71], "surface Ru": [3.0]}, "height_over_the_clean_face's_outermost_heavy_atom_ang": 2.1, "binding_energy_eV": {"r²SCAN": 779.44, "RPBE": 779.47, "PBEsol": 779.47}, "shifts": [{"from": "free CCTBA's Co bonded to 5 C and Co", "eV": {"r²SCAN": -2.68, "RPBE": -2.69, "PBEsol": -2.59}, "initial-state_part_in_r²SCAN_eV": -0.49, "final-state_part_in_r²SCAN_eV": -2.19}], "in_r²SCAN": {"bader_charge_without_and_with_the_hole_e": [0.14, 0.1], "species'_gain_of_bader_electrons_with_the_hole": 0.88, "correction_for_the_hole's_images_already_included_eV": 0.0}}, {"line": "C 1s", "atom": "C5", "which_is": "C in C10H9Co2O4, bonded to O and Co, and to 2 Ru and Al of the surface", "atoms_like_it_with_itself": 1, "bond_lengths_ang": {"O": [1.23], "Co": [1.87], "surface Ru": [2.06, 2.32], "surface Al": [2.35]}, "height_over_the_clean_face's_outermost_heavy_atom_ang": 1.6, "binding_energy_eV": {"r²SCAN": 285.39, "RPBE": 285.39, "PBEsol": 285.6}, "shifts": [{"from": "free CCTBA's C bonded to O and Co (the mean of 6 such atoms, at 293.23 eV in r²SCAN, which lie from 293.15 to 293.38)", "eV": {"r²SCAN": -3.1, "RPBE": -2.93, "PBEsol": -2.85}, "initial-state_part_in_r²SCAN_eV": -0.09, "final-state_part_in_r²SCAN_eV": -3.01}], "in_r²SCAN": {"bader_charge_without_and_with_the_hole_e": [0.4, -0.26], "species'_gain_of_bader_electrons_with_the_hole": 1.05, "correction_for_the_hole's_images_already_included_eV": 0.0}}, {"line": "C 1s", "atom": "C6", "which_is": "C in CO, bonded to O, and to Ru of the surface", "atoms_like_it_with_itself": 2, "bond_lengths_ang": {"O": [1.16], "surface Ru": [1.87]}, "height_over_the_clean_face's_outermost_heavy_atom_ang": 1.9, "binding_energy_eV": {"r²SCAN": 285.7, "RPBE": 285.57, "PBEsol": 285.78}, "shifts": [{"from": "free CCTBA's C bonded to O and Co (the mean of 6 such atoms, at 293.23 eV in r²SCAN, which lie from 293.15 to 293.38)", "eV": {"r²SCAN": -2.78, "RPBE": -2.74, "PBEsol": -2.66}, "initial-state_part_in_r²SCAN_eV": -0.35, "final-state_part_in_r²SCAN_eV": -2.43}], "in_r²SCAN": {"bader_charge_without_and_with_the_hole_e": [0.83, 0.16], "species'_gain_of_bader_electrons_with_the_hole": 1.1, "correction_for_the_hole's_images_already_included_eV": 0.0}}, {"line": "O 1s", "atom": "O7", "which_is": "O in CO, bonded to C", "atoms_like_it_with_itself": 2, "bond_lengths_ang": {"C": [1.16]}, "height_over_the_clean_face's_outermost_heavy_atom_ang": 2.9, "binding_energy_eV": {"r²SCAN": 531.61, "RPBE": 531.58, "PBEsol": 531.7}, "shifts": [{"from": "free CCTBA's O bonded to C", "eV": {"r²SCAN": -3.16, "RPBE": -3.15, "PBEsol": -3.04}, "initial-state_part_in_r²SCAN_eV": -0.84, "final-state_part_in_r²SCAN_eV": -2.32}], "in_r²SCAN": {"bader_charge_without_and_with_the_hole_e": [-1.16, -0.73], "species'_gain_of_bader_electrons_with_the_hole": 1.02, "correction_for_the_hole's_images_already_included_eV": -0.01}}, {"line": "C 1s", "atom": "C8", "which_is": "C in C10H9Co2O4, bonded to 2 C and 2 Co", "atoms_like_it_with_itself": 1, "bond_lengths_ang": {"C": [1.36, 1.5], "Co": [1.99, 2.0]}, "height_over_the_clean_face's_outermost_heavy_atom_ang": 2.8, "binding_energy_eV": {"r²SCAN": 283.4, "RPBE": 283.49, "PBEsol": 283.7}, "shifts": [{"from": "free CCTBA's C bonded to 2 C and 2 Co", "eV": {"r²SCAN": -2.18, "RPBE": -2.16, "PBEsol": -2.07}, "initial-state_part_in_r²SCAN_eV": 0.12, "final-state_part_in_r²SCAN_eV": -2.3}], "in_r²SCAN": {"bader_charge_without_and_with_the_hole_e": [-0.23, -1.19], "species'_gain_of_bader_electrons_with_the_hole": 0.99, "correction_for_the_hole's_images_already_included_eV": -0.01}}, {"line": "Ru 3d5/2", "atom": "Ru9", "which_is": "surface Ru bonded to 6 Al and 4 Ru, and to 2 C and Co of the species", "atoms_like_it_with_itself": 1, "bond_lengths_ang": {"Al": [2.54, 2.57, 2.67, 2.69, 2.69, 2.7], "Ru": [2.93, 2.95, 3.03, 3.08], "species C": [2.06, 2.09], "species Co": [2.59]}, "height_over_the_clean_face's_outermost_heavy_atom_ang": 0.1, "binding_energy_eV": {"r²SCAN": 279.37, "RPBE": 279.39, "PBEsol": 279.35}, "shifts": [{"from": "the substrate's own line", "eV": {"r²SCAN": 0.71, "RPBE": 0.68, "PBEsol": 0.67}, "initial-state_part_in_r²SCAN_eV": 0.62, "final-state_part_in_r²SCAN_eV": 0.09}], "in_r²SCAN": {"bader_charge_without_and_with_the_hole_e": [-1.11, -1.1], "correction_for_the_hole's_images_already_included_eV": 0.0}}, {"line": "Al 2p3/2", "atom": "Al10", "which_is": "surface Al bonded to 6 Ru and 4 Al, and to 2 Co of the species", "atoms_like_it_with_itself": 1, "bond_lengths_ang": {"Ru": [2.5, 2.51, 2.57, 2.6, 2.65, 2.7], "Al": [2.85, 2.93, 2.97, 3.0], "species Co": [2.46, 2.53]}, "height_over_the_clean_face's_outermost_heavy_atom_ang": -0.1, "binding_energy_eV": {"r²SCAN": 72.01, "RPBE": 72.09, "PBEsol": 72.06}, "shifts": [{"from": "the substrate's own line", "eV": {"r²SCAN": 0.39, "RPBE": 0.39, "PBEsol": 0.39}, "initial-state_part_in_r²SCAN_eV": 0.41, "final-state_part_in_r²SCAN_eV": -0.02}], "in_r²SCAN": {"bader_charge_without_and_with_the_hole_e": [1.92, 0.44], "correction_for_the_hole's_images_already_included_eV": 0.0}}, {"line": "Ru 3d5/2", "atom": "Ru11", "which_is": "surface Ru bonded to H, 6 Al and 4 Ru", "atoms_like_it_with_itself": 1, "bond_lengths_ang": {"H": [1.8], "Al": [2.56, 2.58, 2.59, 2.59, 2.59, 2.61], "Ru": [2.98, 2.99, 3.01, 3.01]}, "height_over_the_clean_face's_outermost_heavy_atom_ang": 0.0, "binding_energy_eV": {"r²SCAN": 278.57, "RPBE": 278.6, "PBEsol": 278.58}, "shifts": [{"from": "the substrate's own line", "eV": {"r²SCAN": -0.1, "RPBE": -0.1, "PBEsol": -0.1}, "initial-state_part_in_r²SCAN_eV": -0.01, "final-state_part_in_r²SCAN_eV": -0.09}], "in_r²SCAN": {"bader_charge_without_and_with_the_hole_e": [-1.59, -1.48], "correction_for_the_hole's_images_already_included_eV": 0.0}}, {"line": "Ru 3d5/2", "atom": "Ru12", "which_is": "surface Ru bonded to 6 Al and 4 Ru, and to C and Co of the species", "atoms_like_it_with_itself": 2, "bond_lengths_ang": {"Al": [2.53, 2.53, 2.57, 2.6, 2.7, 2.75], "Ru": [2.97, 3.09, 3.1, 3.12], "species C": [1.87], "species Co": [3.07]}, "height_over_the_clean_face's_outermost_heavy_atom_ang": 0.2, "binding_energy_eV": {"r²SCAN": 279.42, "RPBE": 279.41, "PBEsol": 279.36}, "shifts": [{"from": "the substrate's own line", "eV": {"r²SCAN": 0.75, "RPBE": 0.7, "PBEsol": 0.67}, "initial-state_part_in_r²SCAN_eV": 0.56, "final-state_part_in_r²SCAN_eV": 0.19}], "in_r²SCAN": {"bader_charge_without_and_with_the_hole_e": [-1.37, -1.34], "correction_for_the_hole's_images_already_included_eV": 0.0}}], "agreement_of_the_functionals": {"shifts_whose_sign_they_agree_on": 11, "shifts_whose_sign_they_disagree_on": 0, "other_shifts_within_0.1_eV_of_zero_in_one_or_more": 1, "their_mean_span": "0.11 eV, or 5% of the shifts' mean size"}, "clean_face's_top_atoms'_binding_energies_in_r²SCAN_eV": ["Ru bonded to 6 Al and 4 Ru, 0.0 Å deep: 278.53", "Al bonded to 6 Ru and 4 Al, 0.0 Å deep: 71.71", "Al bonded to 8 Ru and 6 Al, 2.1 Å deep: 71.68", "Ru bonded to 8 Al and 6 Ru, 2.1 Å deep: 278.81"], "structure": {"about": "In Å, with z along the outward normal. The atoms with lines are numbered, and the rest of the species and the slab's nearest atoms follow.", "cell_ang": [[11.907, 0.0, 0.0], [-5.954, 8.42, 0.0], [0.0, 0.0, 23.0]], "atoms": ["Co1 0.00 0.00 0.00", "O2 2.36 1.69 0.19", "C3 -1.46 1.40 -0.49", "Co4 -2.58 -0.23 0.12", "C5 1.36 1.23 -0.37", "C6 0.25 -3.29 -0.09", "O7 -3.70 -3.76 0.88", "C8 -1.36 1.18 0.84", "Ru9 0.06 1.79 -1.86", "Al10 -1.42 -0.46 -2.04", "Ru11 -5.89 1.72 -1.96", "Ru12 0.11 -2.50 -1.78", "C -2.55 3.02 1.96", "C -1.42 1.99 2.10", "C -0.08 2.75 2.23", "C -1.64 1.12 3.33", "C -2.07 -1.39 1.32", "O -1.80 -2.06 2.20", "C -3.40 -3.30 -0.14", "C -4.13 0.12 0.87", "O -5.09 0.32 1.46", "C 0.80 -0.72 1.37", "O 1.39 -1.12 2.27", "O 0.35 -3.76 0.96", "H -2.60 3.63 2.87", "H -3.52 2.55 1.82", "H -2.37 3.69 1.12", "H 0.11 3.36 1.35", "H -0.13 3.41 3.10", "H 0.76 2.07 2.36", "H -2.61 0.62 3.29", "H -0.86 0.37 3.43", "H -1.62 1.75 4.23", "H -4.44 2.23 -1.01", "Ru -2.99 -2.51 -1.78", "Ru -2.88 1.76 -1.86", "Ru 3.01 1.72 -1.92", "Al 1.55 -0.44 -2.02", "Ru 0.06 -0.37 -4.05", "Ru -2.92 -0.38 -4.05", "Al 1.56 -4.56 -2.06", "Al 1.51 3.87 -2.09", "Al -7.39 -0.35 -2.01", "Al -1.41 3.90 -2.03", "Al -4.42 1.74 -4.08", "Al -7.38 1.73 -4.08", "Al -4.36 -0.37 -1.93", "Al -7.39 3.83 -2.01", "Al 1.55 1.74 -4.08", "Al -1.46 1.74 -4.09", "Al 1.54 -2.47 -4.07", "Al -1.43 -2.48 -4.05", "Ru 3.07 -2.47 -2.00", "Ru -5.88 -0.37 -4.08", "Ru -5.90 3.84 -4.07", "Ru 0.04 3.84 -4.10", "Ru 0.03 5.99 -2.01"]}, "run_times": ["the ground state of a slab in VASP, in PBEsol and then RPBE and then r²SCAN (94 atoms): 1,093 s on 16 vCPUs (AMD EPYC).", "a core hole of a slab in VASP, in PBEsol and then RPBE and then r²SCAN, 12 runs (94 atoms): 1,115 to 3,487 s each on 16 vCPUs (AMD EPYC, Intel Xeon)."]}